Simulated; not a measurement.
{"material": "amorphous SiO₂/largely crystalline HfO₂ with an oxide layer of 75% Ce and 25% Ta", "family": "dipole layers between amorphous silica and largely crystalline hafnia", "design": {"dopant": "Ce", "codopant": "Ta", "share": 25}, "added_cations_1e14_per_cm2": {"Ce": 5.44, "Ta": 1.81}, "method": "Learned potentials made this structure. NEP89 quenched the two films, and PET-MAD relaxed them, and then, with every mass set to 25 u, melted the middle of the stack at 5000 K, held it at 3200 K for 4.5 ps, cooled it to 1400 K in 9 ps and then to 100 K, and relaxed it. r²SCAN at 500 eV (PAW, Γ point, dipole correction) then relaxed it for up to 12 steps, towards 0.12 eV/Å. Atoms tagged 0 stayed where the potentials put them, and those tagged 2 moved as one body. The undoped stacks' and crystalline oxides' values were calculated beforehand in the DFT code, with the same PAW files. A threshold shift is the vacuum step of a blank, which is the same stack with a layer of HfO₂, less this stack's.", "check_against_measurements": "This method missed its check: for six elements, differences between mean shifts were 0.32 V off, where 0.25 was allowed and predicting no change gives 0.44. That supports a large change's direction, and not its size. The other quantities are unchecked. No measured shift was compared for Ce.", "limits": "There is no silicon channel, gate metal or fixed charge, and the layer was put at the interface by hand. The potentials have no explicit long-range electrostatics. PET-MAD's energies favour large dipoles more than r²SCAN's do, so it probably exaggerates differences between layers. The slab's free faces can set its gap. The melt's height is fixed by an assumed volume for each oxide, which the added thickness mostly repeats.", "note": "This is one small glass. Its step scatters from glass to glass by 0.6 to 1.2 V, depending on the layer, so only the mean of many is a prediction. A state's shares are as the DFT code divides it among the atoms, and another division would give other shares.", "zero_of_the_shifts": "The blank only adds HfO₂ to HfO₂, which should shift nothing, yet its vacuum step lies 0.26 ± 0.05 V from that of the stack with no layer, for an unknown cause. So the zero of these shifts is unsure by about that much, and those from the blank were mostly more negative than the measured ones.", "threshold_shift_of_all_cells_V": {"mean": -0.373, "standard_error": 0.055, "cells": 120, "mean_from_the_stack_with_no_layer": -0.098}, "r2SCAN": {"vacuum_step_hafnia_less_silica_eV": -0.199, "slab_gap_eV": 1.034, "highest_filled_state_shares": {"O": 0.95, "Si": 0.0, "Hf": 0.04, "Ce": 0.0, "Ta": 0.0}, "lowest_empty_state_shares": {"O": 0.04, "Si": 0.0, "Hf": 0.0, "Ce": 0.96, "Ta": 0.0}, "threshold_shift_V": -0.808, "largest_force_left_eV_per_angstrom": 0.068, "dopants": {"Ce": {"effective_coordination_number": 4.62, "oxygen_bond_angstrom": 2.215, "share_of_its_oxygens_on_Si": 0.17, "share_of_its_oxygens_on_Hf": 0.72}, "Ta": {"effective_coordination_number": 4.84, "oxygen_bond_angstrom": 1.917, "share_of_its_oxygens_on_Si": 0.2, "share_of_its_oxygens_on_Hf": 0.6}}, "Si_O_Si_bridges": 45, "oxygens_on_one_Si": 6, "O_O_bonds": 0}, "structure_from_the_learned_potentials": {"cell_angstrom": [10.5, 10.5, 30.0], "elements": "O Si O Si O O O O O O Si O Si O O O O Si O Si O O O Si O O Si O O O O Si Si Si O O Si O Si O O O O O O O Si Si Si O Si O Si Si O Si O O O O Si O Si Si O O O O O O Si O O Hf O O Hf Hf Hf Hf O Hf O O Hf O Hf Hf Hf Hf O Hf O O O Hf O O Hf Hf O O O O O O O O O O O Hf Hf O O O O O Hf O Hf Hf O Hf Hf O O O Hf O O O O O O O Hf O O O O O O O O O Ce O O O Ce O O O Ta O Ce Ta O O Ce O Ce O O O O Ce O", "tags": "0111001110100100101001000110011000001110001100011101000001111011111110112112122221121222211112211221122221221212112122212112111222211211111212111111111111111111111111111", "positions_angstrom": [[3.092, 1.121, 7.801], [10.123, 8.992, 11.501], [5.352, 5.642, 9.931], [7.332, 8.341, 11.282], [2.183, 6.984, 6.009], [3.866, 6.94, 8.05], [1.606, 2.189, 9.842], [10.34, 7.977, 10.273], [0.66, 8.962, 12.702], [9.058, 6.115, 8.719], [3.238, 10.257, 10.89], [5.565, 9.463, 7.642], [1.804, 0.98, 8.766], [1.617, 6.024, 15.744], [3.583, 2.873, 5.986], [0.832, 9.074, 6.648], [9.222, 2.454, 10.75], [8.568, 6.41, 7.208], [2.167, 10.182, 9.675], [7.041, 9.083, 8.204], [3.903, 4.361, 8.284], [9.593, 6.346, 15.017], [1.005, 6.893, 8.321], [4.42, 4.039, 6.769], [9.868, 6.897, 6.319], [1.208, 10.098, 19.098], [6.025, 0.562, 11.309], [9.535, 0.22, 5.64], [8.294, 2.97, 8.269], [9.987, 0.006, 10.919], [4.732, 0.142, 10.419], [8.001, 0.454, 6.172], [0.483, 0.132, 6.374], [3.167, 1.306, 6.195], [6.786, 10.088, 5.435], [8.024, 4.979, 6.586], [3.132, 7.182, 11.703], [9.002, 1.044, 13.208], [6.438, 5.311, 11.068], [7.524, 7.674, 7.45], [7.779, 2.079, 5.994], [0.487, 0.898, 7.821], [7.27, 8.844, 9.753], [8.686, 8.58, 12.121], [7.997, 10.326, 7.702], [5.934, 3.531, 6.976], [3.774, 6.914, 6.406], [7.896, 2.724, 9.868], [1.896, 2.302, 11.445], [3.174, 8.776, 11.526], [7.532, 3.424, 6.918], [4.411, 6.843, 12.589], [3.947, 5.738, 9.157], [5.308, 9.598, 6.045], [4.627, 8.132, 5.694], [0.841, 7.464, 6.797], [4.285, 0.281, 5.628], [6.943, 1.416, 10.225], [6.405, 9.509, 11.961], [0.372, 10.175, 15.365], [9.725, 1.342, 11.793], [4.343, 5.45, 5.941], [10.428, 6.571, 9.487], [5.05, 5.726, 13.585], [7.308, 4.112, 10.451], [2.216, 3.873, 11.707], [2.885, 1.067, 11.828], [2.979, 6.296, 10.33], [0.612, 1.958, 12.413], [1.712, 0.873, 5.563], [1.168, 5.132, 11.91], [5.978, 1.286, 12.725], [3.737, 3.096, 22.559], [7.688, 2.994, 16.322], [10.334, 2.257, 20.104], [8.937, 8.342, 24.513], [3.49, 6.734, 20.407], [10.234, 3.091, 24.141], [2.323, 8.344, 23.04], [4.986, 3.092, 24.143], [6.458, 10.092, 22.751], [4.745, 0.62, 17.38], [8.404, 1.135, 15.751], [8.986, 6.59, 22.556], [6.363, 8.244, 19.311], [8.937, 1.344, 24.513], [10.234, 6.591, 24.141], [10.235, 10.09, 24.142], [7.571, 1.341, 23.038], [7.557, 1.19, 18.988], [2.27, 8.299, 20.921], [3.308, 2.942, 20.289], [5.365, 6.373, 19.718], [8.986, 10.09, 22.556], [3.688, 8.344, 24.517], [0.954, 6.381, 17.841], [2.104, 3.354, 18.778], [3.688, 4.848, 24.517], [2.322, 4.844, 23.042], [10.287, 1.588, 14.876], [5.885, 7.762, 17.312], [0.878, 4.842, 24.564], [3.688, 1.345, 24.516], [8.938, 4.843, 24.514], [1.209, 6.593, 22.752], [8.026, 8.771, 15.149], [8.988, 3.092, 22.555], [6.131, 8.341, 24.561], [0.297, 1.576, 16.993], [6.459, 3.091, 22.752], [4.644, 8.66, 20.235], [4.985, 10.091, 24.142], [0.129, 10.074, 17.461], [7.754, 8.245, 20.842], [6.13, 1.341, 24.564], [0.207, 4.809, 13.142], [1.209, 3.092, 22.754], [1.209, 10.094, 22.753], [7.572, 4.841, 23.038], [7.84, 1.198, 20.879], [2.321, 1.343, 23.042], [8.862, 6.535, 20.426], [3.549, 9.549, 17.851], [7.571, 8.342, 23.038], [3.133, 10.008, 19.931], [2.749, 4.902, 20.903], [4.11, 1.193, 19.298], [3.737, 10.093, 22.558], [4.985, 6.591, 24.142], [6.458, 6.591, 22.751], [3.738, 6.594, 22.557], [8.55, 2.887, 18.224], [0.025, 4.681, 17.162], [0.88, 8.342, 24.565], [0.097, 6.146, 19.588], [2.246, 1.216, 20.97], [0.24, 3.03, 18.316], [5.186, 3.535, 19.963], [6.35, 10.14, 18.539], [0.88, 1.341, 24.565], [6.051, 3.02, 15.124], [6.13, 4.84, 24.563], [1.251, 3.064, 14.975], [0.158, 8.059, 17.107], [3.654, 2.022, 16.363], [5.459, 10.255, 15.66], [10.245, 0.431, 20.764], [3.925, 4.704, 14.224], [9.111, 10.436, 18.675], [5.949, 4.844, 12.543], [0.695, 8.051, 14.645], [9.268, 3.456, 15.116], [7.142, 6.753, 11.333], [4.616, 4.782, 17.097], [4.405, 3.601, 15.734], [7.871, 6.818, 18.669], [6.428, 4.684, 18.914], [0.317, 4.707, 15.072], [0.355, 5.407, 10.529], [7.783, 4.957, 20.781], [4.004, 7.587, 16.471], [1.844, 6.538, 12.475], [7.711, 6.96, 16.084], [5.744, 6.532, 14.801], [7.376, 4.941, 16.761], [6.235, 2.14, 17.649], [2.751, 8.357, 15.056], [6.987, 0.03, 14.32], [2.796, 6.783, 18.421]]}, "structure_after_r2SCAN": {"cell_angstrom": [10.5, 10.5, 30.0], "elements": "O Si O Si O O O O O O Si O Si O O O O Si O Si O O O Si O O Si O O O O Si Si Si O O Si O Si O O O O O O O Si Si Si O Si O Si Si O Si O O O O Si O Si Si O O O O O O Si O O Hf O O Hf Hf Hf Hf O Hf O O Hf O Hf Hf Hf Hf O Hf O O O Hf O O Hf Hf O O O O O O O O O O O Hf Hf O O O O O Hf O Hf Hf O Hf Hf O O O Hf O O O O O O O Hf O O O O O O O O O Ce O O O Ce O O O Ta O Ce Ta O O Ce O Ce O O O O Ce O", "tags": "0111001110100100101001000110011000001110001100011101000001111011111110112112122221121222211112211221122221221212112122212112111222211211111212111111111111111111111111111", "positions_angstrom": [[3.092, 1.121, 7.801], [10.095, 9.003, 11.444], [5.35, 5.683, 9.922], [7.322, 8.333, 11.28], [2.183, 6.984, 6.009], [3.866, 6.94, 8.05], [1.597, 2.181, 9.844], [10.342, 7.953, 10.259], [0.645, 9.035, 12.631], [9.058, 6.115, 8.719], [3.189, 10.229, 10.881], [5.565, 9.463, 7.642], [1.804, 0.98, 8.766], [1.37, 6.012, 15.671], [3.583, 2.873, 5.986], [0.832, 9.074, 6.648], [9.182, 2.467, 10.729], [8.568, 6.41, 7.208], [2.127, 10.166, 9.657], [7.041, 9.083, 8.204], [3.903, 4.361, 8.284], [9.36, 6.343, 14.923], [1.005, 6.893, 8.321], [4.42, 4.039, 6.769], [9.868, 6.897, 6.319], [0.937, 10.056, 19.04], [5.964, 0.568, 11.265], [9.535, 0.22, 5.64], [8.294, 2.97, 8.269], [9.868, -0.008, 10.834], [4.682, 0.105, 10.383], [8.001, 0.454, 6.172], [0.483, 0.132, 6.374], [3.167, 1.306, 6.195], [6.786, 10.088, 5.435], [8.024, 4.979, 6.586], [3.028, 7.151, 11.67], [8.851, 1.022, 13.126], [6.399, 5.315, 11.081], [7.524, 7.674, 7.45], [7.779, 2.079, 5.994], [0.487, 0.898, 7.821], [7.278, 8.818, 9.745], [8.69, 8.536, 12.106], [7.997, 10.326, 7.702], [5.934, 3.531, 6.976], [3.774, 6.914, 6.406], [7.857, 2.739, 9.858], [1.834, 2.26, 11.459], [3.12, 8.741, 11.486], [7.532, 3.424, 6.918], [4.304, 6.823, 12.56], [3.947, 5.738, 9.157], [5.308, 9.598, 6.045], [4.627, 8.132, 5.694], [0.841, 7.464, 6.797], [4.285, 0.281, 5.628], [6.885, 1.436, 10.195], [6.407, 9.531, 11.919], [0.105, 10.154, 15.278], [9.631, 1.311, 11.746], [4.343, 5.45, 5.941], [10.429, 6.55, 9.475], [4.89, 5.672, 13.544], [7.271, 4.127, 10.442], [2.114, 3.831, 11.759], [2.834, 1.029, 11.828], [2.935, 6.244, 10.309], [0.532, 1.87, 12.385], [1.712, 0.873, 5.563], [1.063, 5.093, 11.902], [5.828, 1.279, 12.676], [3.451, 3.039, 22.446], [7.41, 2.963, 16.206], [10.069, 2.23, 19.995], [8.651, 8.285, 24.4], [3.214, 6.682, 20.313], [9.948, 3.034, 24.028], [2.037, 8.287, 22.927], [4.7, 3.035, 24.03], [6.172, 10.035, 22.638], [4.472, 0.568, 17.289], [8.166, 1.116, 15.649], [8.7, 6.534, 22.442], [6.081, 8.195, 19.242], [8.651, 1.287, 24.4], [9.948, 6.534, 24.028], [9.949, 10.034, 24.029], [7.285, 1.285, 22.924], [7.295, 1.13, 18.866], [1.985, 8.246, 20.807], [3.031, 2.899, 20.186], [5.08, 6.332, 19.601], [8.7, 10.033, 22.443], [3.402, 8.288, 24.403], [0.684, 6.382, 17.761], [1.826, 3.318, 18.666], [3.402, 4.791, 24.404], [2.036, 4.788, 22.928], [10.089, 1.579, 14.807], [5.629, 7.708, 17.232], [0.592, 4.785, 24.45], [3.402, 1.288, 24.403], [8.652, 4.786, 24.401], [0.923, 6.537, 22.639], [7.824, 8.732, 15.054], [8.702, 3.035, 22.442], [5.845, 8.284, 24.448], [0.065, 1.554, 16.912], [6.173, 3.034, 22.639], [4.38, 8.614, 20.172], [4.699, 10.034, 24.029], [-0.098, 10.057, 17.384], [7.492, 8.206, 20.735], [5.844, 1.284, 24.451], [0.023, 4.821, 13.077], [0.922, 3.035, 22.641], [0.923, 10.037, 22.64], [7.286, 4.785, 22.925], [7.606, 1.133, 20.751], [2.035, 1.286, 22.928], [8.589, 6.492, 20.33], [3.291, 9.464, 17.763], [7.285, 8.285, 22.925], [2.874, 9.966, 19.882], [2.467, 4.851, 20.78], [3.82, 1.14, 19.18], [3.451, 10.036, 22.444], [4.699, 6.534, 24.028], [6.172, 6.534, 22.638], [3.451, 6.538, 22.444], [8.28, 2.835, 18.102], [-0.254, 4.691, 17.094], [0.594, 8.285, 24.452], [-0.157, 6.18, 19.506], [1.961, 1.17, 20.859], [-0.038, 3.019, 18.216], [4.913, 3.449, 19.842], [6.08, 10.086, 18.467], [0.594, 1.284, 24.452], [5.753, 2.984, 15.043], [5.844, 4.784, 24.45], [1.055, 3.08, 14.918], [-0.106, 8.048, 17.004], [3.372, 1.908, 16.238], [5.208, 10.148, 15.601], [9.96, 0.405, 20.682], [3.711, 4.692, 14.115], [8.866, 10.4, 18.565], [5.848, 4.821, 12.523], [0.414, 8.057, 14.55], [9.042, 3.431, 15.044], [7.095, 6.754, 11.387], [4.342, 4.666, 16.998], [4.08, 3.521, 15.624], [7.613, 6.779, 18.562], [6.157, 4.639, 18.811], [0.07, 4.699, 15.015], [0.325, 5.353, 10.48], [7.51, 4.909, 20.646], [3.741, 7.582, 16.416], [1.726, 6.521, 12.426], [7.471, 6.916, 16.037], [5.557, 6.478, 14.771], [7.124, 4.891, 16.67], [5.977, 2.068, 17.523], [2.447, 8.372, 15.034], [6.77, -0.017, 14.289], [2.539, 6.744, 18.309]]}, "run_times": ["melt and quench of 2 cells with the learned potential PET-MAD, 64 runs (169 atoms): 2,068 to 5,326 s each on 4 vCPUs (AMD EPYC, Intel Xeon).", "r²SCAN relaxation, 127 runs (169 atoms): 461 to 5,617 s each on 16 vCPUs (AMD EPYC, Intel Xeon).", "HSE06 single point, 4 runs (169 atoms): 771 to 1,297 s each on 16 vCPUs (AMD EPYC, Intel Xeon)."]}